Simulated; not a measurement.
{"formula": "SiC", "space_group": "P6_3mc", "property": "a dopant's or impurity's charge states, levels and formation energy", "of": {"defect": "Ti on C's site", "site": ["C", "2b", "1/3", "2/3", 0.4381]}, "series": ["Guests on C's site in SiC (P6_3mc)", "Ti on C's site in different crystals"], "results": {"r²SCAN": {"method": {"name": "r²SCAN supercell at one k-point, searched from several starting structures in PBEsol, corrected for its size, and set against HSE06's band edges, with the energies of the states that are stable or nearly so from a larger supercell of 184 atoms", "program": "VASP 6.6.1 for the supercells and the alignment of the band edges, and our DFT code for the host's permittivities, gap in HSE06 and competing phases, with our own scripts for the search, the relaxations and the size correction", "known_error": "As it's run here, against 45 measured levels of 3d metals on a site (19 in Si or Ge), this method was 0.21 eV off on average, or 17% of the gap (101% at worst), and mostly too high, where guessing mid-gap is 24% off. Any that it didn't find in the gap (8) count as at its edge. That missed our pass mark, since it often mistook the change from one guest to another. As it's run here, 30 levels of 3d metals were 0.19 eV from measured ones on average, or 22% of their mean depth, and mostly too high. Any that it didn't find in the gap (1) count as at its edge. The tests of the method as it's run here weren't blind: the calculation, and our rules for which values count, were refined after results on those cases had been seen, though nothing was fitted to them. With earlier builds and no larger supercell, a blind test passed our mark on 28 levels of Ti to Cu, nearly all in tetrahedral semiconductors, whose depths were 0.18 eV from measured ones on average (21% of the mean depth), though both in gaps of over 3.5 eV were 0.8 eV too high. Formation energies were checked only for 8 interstitial 3d metals in Si, and were 0.43 eV (16%) from measured ones on average, and mostly too low.", "formation_energies": "They are VASP's, all lowered by 0.11 eV, which is our DFT code's difference from it on single points at a charge of +2, each with its own elements. That is because VASP's PAW files here are lighter."}, "values": {"host_band_gap_in_HSE06_eV": 3.14, "stable_charges": [3, 2, 1, 0, -1], "transition_levels": [{"charges": "+3/+2", "above_valence_band_eV": 0.27, "below_conduction_band_eV": 2.87}, {"charges": "+2/+1", "above_valence_band_eV": 1.64, "below_conduction_band_eV": 1.5}, {"charges": "+1/0", "above_valence_band_eV": 2.61, "below_conduction_band_eV": 0.52}, {"charges": "0/-1", "above_valence_band_eV": 3.05, "below_conduction_band_eV": 0.08}], "formation_energy_with_fermi_level_at_valence_band_top_eV": {"+4": 4.47, "+3": 4.29, "+2": 4.56, "+1": 6.19, "0": 8.81, "-1": 11.86, "-2": 15.21}, "formation_energy_with_fermi_level_in_mid_gap_eV": 7.7, "growth_for_these_energies": {"favours_the_defect": "most", "chemical_potentials_from_elements_at_0_K_eV": {"Ti": -1.56, "C": -0.54}, "in_equilibrium_with": ["solid TiSi from the Materials Project"]}, "unpaired_electrons": {"+3": 1, "+2": 0, "+1": 1, "0": null, "-1": 1}, "capture_of_a_carrier": {"charge_before": 1, "captures": "hole", "zero_phonon_line_eV": 1.64, "relaxation_energy_eV": 0.29, "mean_phonon_energy_meV": 83, "huang_rhys_factor": 3.5, "classical_barrier_to_nonradiative_capture_eV": 1.55, "emission_peak_if_radiative_eV": 1.34, "emission_width_at_300_K_eV": 0.38}}, "bader_charges": {"method": "Bader's partition of r²SCAN's density in our DFT code, on VASP's structures and spins, in units of e. They are usually much smaller than formal charges.", "by_the_cell's_charge": {"+3": {"guest": 1.22, "atom_that_it_replaces": -2.89, "nearest_neighbours": [{"element": "Si", "count": 5, "mean_charge": 2.43, "in_the_perfect_crystal": 2.89}, {"element": "C", "count": 4, "mean_charge": -2.75, "in_the_perfect_crystal": -2.89}]}, "+2": {"guest": 1.18, "atom_that_it_replaces": -2.89, "nearest_neighbours": [{"element": "Si", "count": 5, "mean_charge": 2.36, "in_the_perfect_crystal": 2.89}, {"element": "C", "count": 4, "mean_charge": -2.76, "in_the_perfect_crystal": -2.89}]}, "+1": {"guest": 1.03, "atom_that_it_replaces": -2.89, "nearest_neighbours": [{"element": "Si", "count": 6, "mean_charge": 2.41, "in_the_perfect_crystal": 2.89}, {"element": "C", "count": 4, "mean_charge": -2.8, "in_the_perfect_crystal": -2.89}]}, "0": {"guest": 0.97, "atom_that_it_replaces": -2.89, "nearest_neighbours": [{"element": "Si", "count": 5, "mean_charge": 2.29, "in_the_perfect_crystal": 2.89}, {"element": "C", "count": 4, "mean_charge": -2.83, "in_the_perfect_crystal": -2.89}]}, "−1": {"guest": 0.92, "atom_that_it_replaces": -2.89, "nearest_neighbours": [{"element": "Si", "count": 5, "mean_charge": 2.25, "in_the_perfect_crystal": 2.89}, {"element": "C", "count": 4, "mean_charge": -2.87, "in_the_perfect_crystal": -2.89}]}}}, "second_code": {"method": "Our DFT code repeated the stable states in r²SCAN as single points on VASP's structures and spins, with its own PAW files and its own energies of the elements. It then searched each for a lower electronic state, with the spin free and the atoms held. The structures, the band edges, any change in a larger supercell and any hydrogen-like estimate are taken from the first calculation, so those aren't checked.", "levels_above_valence_band": {"(+3/+2)": {"VASP_eV": 0.27, "dft_eV": 0.29, "difference_as_percent_of_the_gap": 0.8}, "(+2/+1)": {"VASP_eV": 1.64, "dft_eV": 1.63, "difference_as_percent_of_the_gap": -0.1}, "(+1/0)": {"VASP_eV": 2.61, "dft_eV": 2.62, "difference_as_percent_of_the_gap": 0.1}, "(0/−1)": {"VASP_eV": 3.05, "dft_eV": 3.06, "difference_as_percent_of_the_gap": 0.1}}, "formation_energy_from_the_elements_in_mid_gap": {"VASP_eV": 6.79, "dft_eV": 6.68, "difference_as_percent": -1.6}, "search_by_charge": {"+3": "It found no state more than 0.05 eV lower.", "+2": "It found no state more than 0.05 eV lower.", "+1": "It found no state more than 0.05 eV lower.", "0": "It found no state more than 0.05 eV lower.", "−1": "It found no state more than 0.05 eV lower."}}, "g0w0": {"method": "Our DFT code ran G₀W₀ from r²SCAN, without spin–orbit coupling, on the host's own cell, with a k-mesh of 6×6×2, and on the defect's closed shells, with the supercell's 96 sites and one k-point. A closed shell's quasiparticle gives the level with the atoms held, and our own code corrects that for the cell's size, taking its charge as a point. VASP's energy of the relaxation that follows is added where an electron leaves, and subtracted where one arrives. A level that takes several electrons at once is the mean of its steps. These levels weren't converged in the cell's size or checked against measurements, and a d or f level can depend strongly on the functional from which G₀W₀ starts.", "host's_gap_eV": 3.47, "levels": {"(+3/+2)": {"r²SCAN's_level_as_percent_of_HSE06's_gap": 8, "G₀W₀'s_level_above_its_valence_band_eV": 0.28, "as_percent_of_its_gap": 8, "steps": [{"from_charge": 2, "to_charge": 3, "G₀W₀'s_level_with_the_atoms_held_eV": -0.1, "r²SCAN's_relaxation_energy_eV": 0.34, "change_in_a_larger_supercell_eV": 0.05}]}, "(+2/+1)": {"r²SCAN's_level_as_percent_of_HSE06's_gap": 52, "G₀W₀'s_level_above_its_valence_band_eV": 1.76, "as_percent_of_its_gap": 51, "steps": [{"from_charge": 2, "to_charge": 1, "G₀W₀'s_level_with_the_atoms_held_eV": 2.08, "r²SCAN's_relaxation_energy_eV": 0.3, "change_in_a_larger_supercell_eV": -0.02}]}}}}, "HSE06": {"method": {"name": "HSE06 supercell at one k-point, with the atoms relaxed from where r²SCAN left them after a search in PBEsol, and corrected for its size, with r²SCAN's changes of energy in a larger supercell of 184 atoms", "program": "Our DFT code, after the semilocal runs in VASP 6.6.1, with our own scripts for the search, the relaxations and the size correction", "known_error": "As it's run here, against 45 measured levels of 3d metals on a site (19 in Si or Ge), this method was 0.18 eV off on average, or 16% of the gap (101% at worst), where guessing mid-gap is 24% off. Any that it didn't find in the gap (7) count as at its edge. That missed our pass mark, since it often mistook the change from one guest to another. As it's run here, 30 levels of 3d metals were 0.18 eV from measured ones on average, or 21% of their mean depth. Any that it didn't find in the gap (5) count as at its edge. The tests of the method as it's run here weren't blind: the calculation, and our rules for which values count, were refined after results on those cases had been seen, though nothing was fitted to them."}, "values": {"host_band_gap_eV": 3.14, "stable_charges": [3, 2, 1, 0, -1], "transition_levels": [{"charges": "+3/+2", "above_valence_band_eV": 0.16, "below_conduction_band_eV": 2.98}, {"charges": "+2/+1", "above_valence_band_eV": 1.52, "below_conduction_band_eV": 1.61}, {"charges": "+1/0", "above_valence_band_eV": 2.56, "below_conduction_band_eV": 0.58}, {"charges": "0/-1", "above_valence_band_eV": 2.98, "below_conduction_band_eV": 0.16}], "capture_of_a_carrier": {"charge_before": 2, "captures": "electron", "zero_phonon_line_eV": 1.61, "relaxation_energy_eV": 0.29, "mean_phonon_energy_meV": 86, "huang_rhys_factor": 3.4, "classical_barrier_to_nonradiative_capture_eV": 1.48, "emission_peak_if_radiative_eV": 1.32, "emission_width_at_300_K_eV": 0.39}}}, "DD-RSH-CAM": {"method": {"name": "DD-RSH-CAM supercell at one k-point, with the atoms relaxed from where r²SCAN left them after a search in PBEsol, and corrected for its size, with r²SCAN's changes of energy in a larger supercell of 184 atoms", "program": "Our DFT code, after the semilocal runs in VASP 6.6.1, with our own scripts for the search, the relaxations and the size correction", "known_error": "As it's run here, against 42 measured levels of 3d metals on a site (19 in Si or Ge), this method was 0.23 eV off on average, or 19% of the gap (89% at worst), where guessing mid-gap is 24% off. Any that it didn't find in the gap (7) count as at its edge. That missed our pass mark, since it often mistook the change from one guest to another. It gave no value for 3 more. As it's run here, 27 levels of 3d metals were 0.44 eV from measured ones on average, or 51% of their mean depth. We count that as a miss. Any that it didn't find in the gap (7) count as at its edge. It gave no value for 3 more, which may be the harder ones. The tests of the method as it's run here weren't blind: the calculation, and our rules for which values count, were refined after results on those cases had been seen, though nothing was fitted to them."}, "values": {"host_band_gap_eV": 3.34, "stable_charges": [3, 2, 1, 0, -1], "transition_levels": [{"charges": "+3/+2", "above_valence_band_eV": 0.33, "below_conduction_band_eV": 3.01}, {"charges": "+2/+1", "above_valence_band_eV": 1.67, "below_conduction_band_eV": 1.67}, {"charges": "+1/0", "above_valence_band_eV": 2.7, "below_conduction_band_eV": 0.63}, {"charges": "0/-1", "above_valence_band_eV": 3.13, "below_conduction_band_eV": 0.2}], "capture_of_a_carrier": {"charge_before": 1, "captures": "hole", "zero_phonon_line_eV": 1.67, "relaxation_energy_eV": 0.32, "mean_phonon_energy_meV": 82, "huang_rhys_factor": 3.9, "classical_barrier_to_nonradiative_capture_eV": 1.45, "emission_peak_if_radiative_eV": 1.35, "emission_width_at_300_K_eV": 0.4}}}}, "agreement": "The functionals r²SCAN, HSE06 and DD-RSH-CAM agree that this defect can turn positive (a donor level) or negative (an acceptor level), and that it is stable at a charge of +3, +2, +1, 0 and −1. A level counts here however deep it is, and needn't dope the crystal. Of the levels that can be compared, (+3/+2) differs most: r²SCAN, HSE06 and DD-RSH-CAM put it 9%, 5% and 10% of the way up their gaps, and differ by 5% of the gap. These results aren't independent: the hybrids start from r²SCAN's structures and spins, or from each other's, and try no other charge, and r²SCAN takes HSE06's band edges.", "formation_energy_from_the_elements_in_mid_gap": {"about": "The guest comes from its element at 0 K, and any atom that it replaces returns to its own, so no compound limits their chemical potentials. The Fermi level is in the middle of HSE06's gap, and each method has its own lowest charge there. The elements have r²SCAN's structures and magnetic orders in each method, but for weak moments and moves worth under 0.05 eV, and any change that r²SCAN found in a larger supercell is added in each. Unless it's noted otherwise, the r²SCAN and rev-vdW-DF2 values are VASP's, shifted by our DFT code's difference from it on single points in r²SCAN. The HSE06 value comes from the same code and supercells as its levels, with no dispersion forces. The rev-vdW-DF2 value comes from single points in VASP on r²SCAN's structures and spins, at each charge within 0.5 eV of the lowest in r²SCAN. HSE06's and rev-vdW-DF2's formation energies haven't been checked against measurements. The charge in mid-gap is +2 in r²SCAN, +1 in HSE06, +1 in rev-vdW-DF2. HSE06's value rests on elemental Ti, and a hybrid is poorly suited to a metal with partly filled d bands.", "r²SCAN": {"program": "VASP, shifted towards our DFT code", "charge": 2, "energy_eV": 6.68}, "HSE06": {"program": "our DFT code", "charge": 1, "energy_eV": 6.5, "by_charge_with_fermi_level_at_valence_band_top_eV": {"+3": 3.25, "+2": 3.41, "+1": 4.94, "0": 7.5, "−1": 10.48}}, "rev-vdW-DF2": {"program": "VASP, shifted towards our DFT code", "charge": 1, "energy_eV": 6.42}, "agreement": {"on_the_sign": "they agree", "spread_eV": 0.26, "spread_as_percent_of_the_mean_size": 4}}, "explaining_quantities": {"about": "These are for the first supercell, and the charges that came out stable, except those whose energy is only an estimate. Each functional relaxes from the last one's structure, and stops once it's predicted to gain under 8 meV more (16 in r²SCAN, after its first step), so distances may be a few hundredths of an Å off its own minimum, or still the last one's. One k-point can split bonds that should be equal, by as much as 6% for a soft centre in a narrow gap, and so a splitting of that size doesn't show a real distortion. A guest's move off its site may be false too. Orbitals are Kohn–Sham ones at the supercell's one k-point, which misses the band edges, and count from that functional's own valence-band top with no correction for the cell's charge, so they aren't transition levels. The nearest atoms needn't all be bonded.", "host_band_edges_on_r²SCAN's_structure_with_the_mean_potentials_aligned": {"r²SCAN": {"valence_band_top_eV": 0.0, "conduction_band_bottom_eV": 2.61}, "HSE06": {"valence_band_top_eV": -0.48, "conduction_band_bottom_eV": 2.66}}, "host_static_permittivity_in_r²SCAN_principal_values": [9.8, 9.8, 10.4], "r²SCAN": {"moments_and_shares": "within VASP's atomic spheres", "nearest_atoms_of_the_replaced_atom_Å": {"Si": [1.88, 1.88, 1.88, 1.89]}, "by_charge": {"+3": {"nearest_atoms_Å": {"C": [2.13, 2.13, 2.4, 2.4], "Si": [2.21, 2.39, 2.4, 2.43, 2.43, 2.64]}, "guest_off_its_site_Å": 1.62, "largest_move_of_a_host_atom_Å": 0.39, "the_cell's_moment_μB": 1, "moment_on_the_guest_μB": 0.47, "highest_filled_orbital": {"eV": 0.09, "percent_on_the_guest": 48}, "lowest_empty_orbital": {"eV": 0.79, "percent_on_the_guest": 53}}, "+2": {"nearest_atoms_Å": {"C": [2.13, 2.14, 2.43, 2.44], "Si": [2.23, 2.34, 2.34, 2.45, 2.45, 2.63]}, "guest_off_its_site_Å": 1.55, "largest_move_of_a_host_atom_Å": 0.39, "the_cell's_moment_μB": 0, "highest_filled_orbital": {"eV": 0.34, "percent_on_the_guest": 50}, "lowest_empty_orbital": {"eV": 1.85, "percent_on_the_guest": 77}}, "+1": {"nearest_atoms_Å": {"C": [2.19, 2.19, 2.44, 2.44], "Si": [2.2, 2.3, 2.3, 2.48, 2.48, 2.65]}, "guest_off_its_site_Å": 1.48, "largest_move_of_a_host_atom_Å": 0.4, "the_cell's_moment_μB": 1, "moment_on_the_guest_μB": 0.6, "highest_filled_orbital": {"eV": 1.43, "percent_on_the_guest": 74}, "lowest_empty_orbital": {"eV": 2.49, "percent_on_the_guest": 59}}, "0": {"is_settled": false, "nearest_atoms_Å": {"Si": [2.2, 2.26, 2.26, 2.58, 2.58, 2.72], "C": [2.25, 2.25, 2.5, 2.5]}, "guest_off_its_site_Å": 1.27, "largest_move_of_a_host_atom_Å": 0.44, "the_cell's_moment_μB": 2, "moment_on_the_guest_μB": 1.0, "highest_filled_orbital": {"eV": 1.95, "percent_on_the_guest": 64}, "lowest_empty_orbital": {"eV": 2.57, "percent_on_the_guest": 40}}, "-1": {"nearest_atoms_Å": {"Si": [2.22, 2.26, 2.26, 2.56, 2.56, 2.73], "C": [2.29, 2.29, 2.44, 2.45]}, "guest_off_its_site_Å": 1.34, "largest_move_of_a_host_atom_Å": 0.58, "the_cell's_moment_μB": 1, "moment_on_the_guest_μB": 0.22, "highest_filled_orbital": {"eV": 2.14, "percent_on_the_guest": 47}, "lowest_empty_orbital": {"eV": 2.65, "percent_on_the_guest": 35}}}}, "HSE06": {"moments_and_shares": "Hirshfeld's and Voronoi's, in our DFT code", "nearest_atoms_of_the_replaced_atom_Å": {"Si": [1.88, 1.88, 1.88, 1.89]}, "by_charge": {"+3": {"nearest_atoms_Å": {"C": [2.11, 2.11, 2.38, 2.38], "Si": [2.21, 2.41, 2.41, 2.42, 2.42, 2.63]}, "guest_off_its_site_Å": 1.64, "largest_move_of_a_host_atom_Å": 0.39, "the_cell's_moment_μB": 1, "moment_on_the_guest_μB": 0.47, "highest_filled_orbital": {"eV": 0.14, "percent_on_the_guest": 30}, "lowest_empty_orbital": {"eV": 1.5, "percent_on_the_guest": 29}}, "+2": {"nearest_atoms_Å": {"C": [2.12, 2.13, 2.41, 2.42], "Si": [2.22, 2.34, 2.34, 2.44, 2.45, 2.63]}, "guest_off_its_site_Å": 1.56, "largest_move_of_a_host_atom_Å": 0.39, "the_cell's_moment_μB": 0, "highest_filled_orbital": {"eV": 0.36, "percent_on_the_guest": 30}, "lowest_empty_orbital": {"eV": 2.65, "percent_on_the_guest": 42}}, "+1": {"nearest_atoms_Å": {"C": [2.18, 2.18, 2.43, 2.43], "Si": [2.18, 2.29, 2.29, 2.49, 2.49, 2.66]}, "guest_off_its_site_Å": 1.47, "largest_move_of_a_host_atom_Å": 0.39, "the_cell's_moment_μB": 1, "moment_on_the_guest_μB": 0.59, "highest_filled_orbital": {"eV": 1.33, "percent_on_the_guest": 48}, "lowest_empty_orbital": {"eV": 3.13, "percent_on_the_guest": 11}}, "0": {"nearest_atoms_Å": {"Si": [2.17, 2.26, 2.26, 2.59, 2.59], "C": [2.24, 2.25, 2.49, 2.49]}, "guest_off_its_site_Å": 1.27, "largest_move_of_a_host_atom_Å": 0.43, "the_cell's_moment_μB": 2, "moment_on_the_guest_μB": 1.01, "highest_filled_orbital": {"eV": 2.0, "percent_on_the_guest": 39}, "lowest_empty_orbital": {"eV": 3.18, "percent_on_the_guest": 13}}, "-1": {"nearest_atoms_Å": {"Si": [2.17, 2.24, 2.24, 2.64, 2.64, 2.67], "C": [2.32, 2.32, 2.51, 2.51]}, "guest_off_its_site_Å": 1.17, "largest_move_of_a_host_atom_Å": 0.48, "the_cell's_moment_μB": 1, "moment_on_the_guest_μB": 0.55, "highest_filled_orbital": {"eV": 2.26, "percent_on_the_guest": 29}, "lowest_empty_orbital": {"eV": 3.32, "percent_on_the_guest": 11}}}}, "DD-RSH-CAM": {"moments_and_shares": "Hirshfeld's and Voronoi's, in our DFT code", "nearest_atoms_of_the_replaced_atom_Å": {"Si": [1.88, 1.88, 1.88, 1.89]}, "by_charge": {"+3": {"nearest_atoms_Å": {"C": [2.11, 2.12, 2.38, 2.38], "Si": [2.22, 2.41, 2.41, 2.42, 2.42, 2.63]}, "guest_off_its_site_Å": 1.64, "largest_move_of_a_host_atom_Å": 0.39, "the_cell's_moment_μB": 1, "moment_on_the_guest_μB": 0.49, "highest_filled_orbital": {"eV": 0.17, "percent_on_the_guest": 29}, "lowest_empty_orbital": {"eV": 1.82, "percent_on_the_guest": 27}}, "+2": {"nearest_atoms_Å": {"C": [2.12, 2.13, 2.42, 2.42], "Si": [2.21, 2.33, 2.33, 2.46, 2.46, 2.65]}, "guest_off_its_site_Å": 1.54, "largest_move_of_a_host_atom_Å": 0.38, "the_cell's_moment_μB": 0, "highest_filled_orbital": {"eV": 0.35, "percent_on_the_guest": 30}, "lowest_empty_orbital": {"eV": 2.97, "percent_on_the_guest": 38}}, "+1": {"nearest_atoms_Å": {"C": [2.18, 2.18, 2.43, 2.43], "Si": [2.19, 2.29, 2.29, 2.49, 2.49, 2.66]}, "guest_off_its_site_Å": 1.48, "largest_move_of_a_host_atom_Å": 0.4, "the_cell's_moment_μB": 1, "moment_on_the_guest_μB": 0.62, "highest_filled_orbital": {"eV": 1.22, "percent_on_the_guest": 48}, "lowest_empty_orbital": {"eV": 3.39, "percent_on_the_guest": 8}}, "0": {"nearest_atoms_Å": {"Si": [2.17, 2.27, 2.27, 2.58, 2.58], "C": [2.24, 2.24, 2.49, 2.49]}, "guest_off_its_site_Å": 1.27, "largest_move_of_a_host_atom_Å": 0.43, "the_cell's_moment_μB": 2, "moment_on_the_guest_μB": 1.03, "highest_filled_orbital": {"eV": 1.96, "percent_on_the_guest": 38}, "lowest_empty_orbital": {"eV": 3.44, "percent_on_the_guest": 10}}, "-1": {"nearest_atoms_Å": {"Si": [2.18, 2.24, 2.25, 2.63, 2.63, 2.68], "C": [2.31, 2.32, 2.5, 2.5]}, "guest_off_its_site_Å": 1.19, "largest_move_of_a_host_atom_Å": 0.5, "the_cell's_moment_μB": 1, "moment_on_the_guest_μB": 0.6, "highest_filled_orbital": {"eV": 2.31, "percent_on_the_guest": 26}, "lowest_empty_orbital": {"eV": 3.55, "percent_on_the_guest": 10}}}}}, "structure": {"host": {"relaxed_in": "r²SCAN", "relaxed_by": "our DFT code", "cell": {"a": 3.078, "c": 10.077}, "sites": [["Si", "2a", 0, 0, 0], ["Si", "2b", "1/3", "2/3", 0.2501], ["C", "2a", 0, 0, 0.1874], ["C", "2b", "1/3", "2/3", 0.4381]], "starting_structure": "a calculated one from the Alexandria database"}, "defect_in_r²SCAN": {"supercell_vectors_Å": [[0.0, 0.0, 10.077], [9.233, 5.331, 0.0], [0.0, 10.662, 0.0]], "the_16_nearest_atoms_from_the_guest_by_charge_Å": {"+3": [["C", -1.85, 0.72, 0.77], ["C", -0.3, -1.96, 0.77], ["Si", 1.47, 0.85, -1.42], ["Si", 1.32, -1.26, 1.55], ["C", 1.24, -1.04, -1.76], ["Si", -0.43, 1.77, 1.55], ["C", -0.28, 1.6, -1.76], ["Si", -1.94, 0.77, -1.25], ["Si", -0.3, -2.06, -1.25], ["Si", -1.92, -1.11, 1.44], ["C", -1.82, -1.05, -1.74], ["Si", 2.77, 1.6, 1.34], ["C", 2.81, -1.98, 0.77], ["C", -0.31, 3.42, 0.77], ["Si", 2.8, -1.95, -1.13], ["Si", -0.29, 3.4, -1.13]], "+2": [["C", 0.34, -1.99, 0.7], ["C", 1.89, 0.7, 0.7], ["Si", -1.44, 0.84, -1.48], ["Si", -1.32, -1.26, 1.46], ["Si", 0.43, 1.78, 1.46], ["C", -1.21, -1.06, -1.82], ["C", 0.31, 1.59, -1.82], ["Si", 0.34, -2.06, -1.29], ["Si", 1.95, 0.74, -1.28], ["Si", 1.95, -1.12, 1.37], ["C", 1.86, -1.07, -1.83], ["Si", -2.64, 1.53, 1.24], ["C", -2.8, -2.04, 0.7], ["C", 0.37, 3.45, 0.7], ["Si", -2.77, -1.97, -1.19], ["Si", 0.33, 3.39, -1.19]], "+1": [["C", -1.97, 0.67, 0.68], ["C", -0.41, -2.04, 0.68], ["Si", 1.37, 0.79, -1.52], ["Si", 1.25, -1.27, 1.46], ["Si", -0.48, 1.72, 1.46], ["C", -0.38, 1.56, -1.84], ["C", 1.17, -1.11, -1.84], ["Si", -2.01, 0.71, -1.27], ["Si", -0.39, -2.1, -1.27], ["Si", -1.98, -1.15, 1.34], ["C", -1.91, -1.11, -1.83], ["Si", 2.5, 1.44, 1.18], ["C", -0.44, 3.41, 0.69], ["C", 2.73, -2.08, 0.69], ["Si", -0.39, 3.35, -1.2], ["Si", 2.7, -2.01, -1.2]], "0, not settled": [["Si", 1.24, 0.71, -1.67], ["C", -2.1, 0.58, 0.57], ["C", -0.54, -2.11, 0.57], ["Si", -0.64, 1.68, 1.37], ["Si", 1.14, -1.4, 1.37], ["C", -0.52, 1.47, -1.96], ["C", 1.02, -1.19, -1.96], ["Si", -2.11, 0.58, -1.37], ["Si", -0.56, -2.12, -1.37], ["Si", -2.11, -1.22, 1.21], ["Si", 2.26, 1.31, 1.04], ["C", -2.09, -1.21, -1.98], ["C", -0.59, 3.35, 0.58], ["C", 2.61, -2.19, 0.58], ["Si", -0.54, 3.26, -1.31], ["Si", 2.55, -2.1, -1.31]], "-1": [["Si", 1.18, 0.68, -1.75], ["Si", -0.59, 1.59, 1.49], ["Si", 1.08, -1.31, 1.49], ["C", -2.11, 0.59, 0.67], ["C", -0.54, -2.13, 0.67], ["C", -0.57, 1.5, -1.84], ["C", 1.02, -1.25, -1.84], ["Si", -2.15, 0.62, -1.24], ["Si", -0.54, -2.18, -1.24], ["Si", -2.07, -1.2, 1.32], ["Si", 2.29, 1.32, 1.15], ["C", -2.06, -1.19, -1.84], ["C", -0.58, 3.32, 0.71], ["C", 2.58, -2.16, 0.71], ["Si", -0.55, 3.25, -1.18], ["Si", 2.55, -2.11, -1.18]]}}}, "notes": {"on all the methods": ["Charges from +4 to −4 were calculated, in a supercell of 96 atoms whose images lie 10.1 Å apart. There, at one mean-value k-point, away from Γ, VASP relaxed 178 defect structures with PBEsol, and then, with r²SCAN, the best at each charge that the defect held. A relaxation stops, often at its first step in the second functional, once it is predicted to gain under 4 meV more in the first or 8 meV in the second (16 after its first step), and that gain is counted. One that runs out of steps may have up to 50 meV left. The size correction (after Kumagai and Oba) uses a static permittivity of 9.8 to 10.4 by axis. Of the structures in PBEsol, 84 began from random distortions on the reported site, at charges of +4, +3, +2, +1, 0, −1 and −2. Where PBEsol left other forms near the best there, the lowest few were relaxed in r²SCAN too. Last, three in PBEsol began from the best structure of a nearby charge. That stage, with its finds carried to nearby charges, lowered the first supercell's own state by 0.05 eV at +2. Each of two sites of C had its own search through the charges. The numbers here are for the site C2, on which the defect costs least in r²SCAN, to within 0.1 eV, in mid-gap.", "The levels on the other site are only for information, and are from r²SCAN's energies in the first supercell, counted from HSE06's valence-band top. On C1 it costs 0.32 eV more in mid-gap, and has (+3/+2) at 0.25 eV; (+2/+1) at 1.82 eV; (+1/0) at 2.14 eV; (0/−1) at 3.09 eV.", "An electron that might trap itself beside it wasn't sought.", "Only the nearest neighbours are listed, so longer bonds may be left out.", "An element's sites are numbered in the order in which the structure lists them.", "Every value leaves out spin–orbit coupling, which in r²SCAN hardly changes the host's gap.", "The host was relaxed with its symmetry kept. On a coarser k-mesh that both codes took, VASP's gap with the supercell's PAW files differs from our DFT code's in HSE06 by +0.004 eV (+0.1%), and in DD-RSH-CAM by +0.027 eV (+0.8%).", "DD-RSH-CAM's share of exact exchange comes from the electronic permittivity in r²SCAN, and wasn't made self-consistent. Fitted to the screening in the random-phase approximation on r²SCAN's bands, its inverse range is 1.45 Å⁻¹.", "The search can still miss a lower structure. In 91 settled defects of a random sample, twelve further random starting structures at each charge that they held lowered the least energy at some Fermi level by over 0.1 eV in 11, in r²SCAN's first supercell. The median of those falls was 0.4 eV (17% of the gap), and the largest 1.9 eV. Counting unstable charges too, 27 of 424 states fell by over 0.1 eV. This record's values include no such further random structures.", "At a charge of +2, the stage with random starts replaced the search's earlier state, for a gain of under 0.5 eV. That earlier state didn't go on to any larger supercell or hybrid, where it could be the lower. ", "To scale any error here, 0.1 eV is 3.2% of this crystal's gap in HSE06. The tests and other runs of ours that the methods' notes cite mostly used earlier builds of the programs."], "on r²SCAN": ["Aligned by the mean electrostatic potential, HSE06's valence-band top lies 0.48 eV below r²SCAN's, and its conduction-band bottom 0.05 eV above r²SCAN's, whose gap is 2.61 eV with the supercell's settings. Unless it is said below, a deep level stays put while those edges move, so its depth changes by that edge's shift.", "With r²SCAN, VASP also relaxed the states that are stable or nearly so in a larger supercell, of 184 atoms whose images lie 13.0 Å apart, and corrected them likewise. That changed their energies by −0.09 eV at +4, −0.03 eV at +3, +0.02 eV at +2, 0.00 eV at +1, +0.04 eV at 0, +0.07 eV at −1 and +0.10 eV at −2. The results include those changes, while the structures and the relaxation that follows a capture are the first cell's. Any other charge takes the change of the nearest one that was repeated. Counting from the valence-band top, the first cell alone gave (+3/+2) at 0.22 eV; (+2/+1) at 1.65 eV; (+1/0) at 2.57 eV; (0/−1) at 3.02 eV.", "At a charge of 0, with two unpaired electrons and 78% of the atoms' spin on one Ti, it has 5 Si at 2.20 to 2.58 Å and 4 C at 2.25 to 2.50 Å, where C had 4 Si at 1.89 Å (of which 1 Si is now 2.81 Å away), and lies 1.3 Å off the site. At a charge of −1, with one unpaired electron and 46% of the atoms' spin on one Ti, it has 5 Si at 2.22 to 2.56 Å and 4 C at 2.29 to 2.45 Å, where C had 4 Si at 1.89 Å (of which 1 Si is now 2.88 Å away), and lies 1.3 Å off the site. At a charge of +1, with one unpaired electron and 83% of the atoms' spin on one Ti, it has 4 C at 2.19 to 2.44 Å and 6 Si at 2.20 to 2.65 Å, where C had 4 Si at 1.89 Å (of which 1 Si is now 3.12 Å away), and lies 1.5 Å off the site. At a charge of +2, it has 4 C at 2.13 to 2.44 Å and 5 Si at 2.23 to 2.45 Å, where C had 4 Si at 1.89 Å (of which 1 Si is now 3.29 Å away), and lies 1.6 Å off the site. At a charge of +3, with one unpaired electron and 58% of the atoms' spin on one Ti, it has 4 C at 2.13 to 2.40 Å and 5 Si at 2.21 to 2.43 Å, where C had 4 Si at 1.89 Å (of which 1 Si is now 3.47 Å away), and lies 1.6 Å off the site.", "At a charge of +1 the defect can capture a hole from the valence-band top, which frees 1.64 eV. The atoms then move, by 0.8 amu^½ Å in mass-weighted distance, and give 0.29 eV to phonons, so the emission peaks at 1.34 eV. Of that relaxation, 0.10 eV is the correction for the cell's size, mostly for the ions' polarisation beyond it. The motion and its forces are only those within the cell. By the forces that set off that motion, the phonons' mean energy is 83 meV, and so the Huang–Rhys factor is 3.5. That makes the band 0.37 eV wide at half its height in the cold, and 0.38 eV at 300 K. The two states' parabolas cross 1.6 eV up, which is the classical barrier to capture without light. Any error in HSE06's gap passes into these energies. The two charges' structures weren't found in matching places and orientations, and copies that are alike in the crystal can differ in energy in this supercell at its one k-point. So the final state was relaxed again from its copy nearest the initial structure, and ended 0.05 eV higher. The forces lead towards that copy, so the relaxation and distance above are to it. Stiff modes rule the phonons' mean energy, so the Huang–Rhys factor is a lower bound. This isn't the light of a transition within Ti's own d or f shells, which wasn't calculated. In our tests of an earlier version of this method in GaN, emission peaks were 0.15 to 0.9 eV too low, or 4 to 26% of its gap.", "Where Ti has a partly filled d or f shell, its levels are less sure, since r²SCAN misplaces such a shell. The spin isn't settled, since in the first supercell, with no unpaired electrons the charge of 0 lies only about 0.01 eV higher than with two. That near the valence-band top, and at so high a charge, (+3/+2) may not lie in the gap at all, given the error of the correction for the cell's size.", "With the Fermi level at the valence-band top, the formation energy is 19.17 eV at a charge of −3 and 23.57 eV at −4. By these runs those charges are never stable, and in a larger cell the defect may not keep them.", "The supercell's shape and volume were held, and the strain around this Ti reaches its images, so the formation energies may be too high or too low.", "At a charge of +4, where it isn't stable, the last carriers may be the band's own, which only so small a cell holds near the defect. The size correction reaches 3.1 eV in the first supercell, so the energy at a charge of +4 and +3 is less sure. The level (+3/+2) lies inside r²SCAN's own valence band, and would leave the gap if it moved with that edge to HSE06's. The level (0/−1) lies so near the conduction-band bottom that the charge −1 may not be stable. HSE06 often makes so wide a gap too narrow, by a few tenths of an eV or, in the widest, by over 2 eV, so levels may lie further from one edge or both than is given, and one just inside the true gap may be missed. The edges' error also passes into the formation energies of charged states, and of those with a shallow or localised carrier.", "The chemical potentials rest on energies at 0 K in r²SCAN, by our DFT code, of the elements, the host and any competing phases, each relaxed within its symmetry and searched for lower magnetic states in small cells. Those phases were picked from lists of known and predicted crystals by earlier calculations and learned potentials' estimates, so one may have been missed. Unmeasured cells that seem to be only the host with a little of the guest weren't counted.", "The formation energy depends only on the difference between the two chemical potentials, and other pairs may give the same."], "on HSE06": ["Our DFT code then relaxed the perfect cell and twelve of the defect's structures in HSE06, on the same lattice. The perfect cell's atoms hardly moved. The valence-band top and the gap of 3.14 eV are HSE06's by our DFT code for the crystal's own cell, whose atoms were relaxed likewise, but on a k-mesh and with its symmetry kept. That hardly changed the gap.", "At each structure's end our DFT code searched for a lower electronic state, with the net spin free. The atoms were held in that search, so it can miss a state that is lower only once they have moved. At a charge of −1 the state that counts is that search's, with one unpaired electron, and lies 0.29 eV below the state with three unpaired electrons from which the search began, which is part of its gain on relaxing.", "With r²SCAN, VASP also relaxed the states that are stable or nearly so in a larger supercell, of 184 atoms whose images lie 13.0 Å apart, and corrected them likewise. That changed their energies by −0.09 eV at +4, −0.03 eV at +3, +0.02 eV at +2, 0.00 eV at +1, +0.04 eV at 0, +0.07 eV at −1 and +0.10 eV at −2. HSE06 wasn't run in that cell, and its energies at those charges are given the same changes. Any other charge takes the change of the nearest one that was repeated.", "As the Fermi level rises through the gap, the defect's charge goes from +3 to +2, then +1, then 0, then −1. (+3/+2) lies 0.16 eV above the valence-band top and 2.98 eV below the conduction-band bottom. (+2/+1) lies 1.52 eV above the valence-band top and 1.61 eV below the conduction-band bottom. (+1/0) lies 2.56 eV above the valence-band top and 0.58 eV below the conduction-band bottom. (0/−1) lies 2.98 eV above the valence-band top and 0.16 eV below the conduction-band bottom.", "Counting from the valence-band top, the study from r²SCAN's energies, in the same gap, has (+3/+2) at 0.27 eV; (+2/+1) at 1.64 eV; (+1/0) at 2.61 eV; (0/−1) at 3.05 eV.", "At a charge of 0, with two unpaired electrons and 50% of the atoms' spin on one Ti, it has 5 Si at 2.17 to 2.59 Å and 4 C at 2.24 to 2.49 Å, where C had 4 Si at 1.89 Å (of which 1 Si is now 2.79 Å away), and lies 1.3 Å off the site. At a charge of +1, with one unpaired electron and 58% of the atoms' spin on one Ti, it has 5 Si at 2.18 to 2.49 Å and 4 C at 2.18 to 2.43 Å, where C had 4 Si at 1.89 Å (of which 1 Si is now 3.10 Å away), and lies 1.5 Å off the site. At a charge of −1, with one unpaired electron and 55% of the atoms' spin on one Ti, it has 5 Si at 2.17 to 2.64 Å and 4 C at 2.32 to 2.51 Å, where C had 4 Si at 1.89 Å (of which 1 Si is now 2.67 Å away), and lies 1.2 Å off the site. At a charge of +2, it has 4 C at 2.12 to 2.42 Å and 5 Si at 2.22 to 2.45 Å, where C had 4 Si at 1.89 Å (of which 1 Si is now 3.29 Å away), and lies 1.6 Å off the site. At a charge of +3, with one unpaired electron and 45% of the atoms' spin on one Ti, it has 4 C at 2.11 to 2.38 Å and 5 Si at 2.21 to 2.42 Å, where C had 4 Si at 1.89 Å (of which 1 Si is now 3.48 Å away), and lies 1.6 Å off the site.", "The defect's own relaxation in HSE06 gained 0.02 eV at +4, 0.02 eV at +3, 0.01 eV at +2, 0.01 eV at +1, 0.01 eV at 0, 0.30 eV at −1, 0.01 eV at −2, 0.01 eV at −3 and 0.01 eV at −4.", "At a charge of +2 the defect can capture an electron from the conduction-band bottom, which frees 1.61 eV. The atoms then move, by 1.0 amu^½ Å in mass-weighted distance, and give 0.29 eV to phonons, so the emission peaks at 1.32 eV. Of that relaxation, 0.09 eV is the correction for the cell's size, mostly for the ions' polarisation beyond it. The motion and its forces are only those within the cell. By the forces that set off that motion, the phonons' mean energy is 86 meV, and so the Huang–Rhys factor is 3.4. That makes the band 0.38 eV wide at half its height in the cold, and 0.39 eV at 300 K. The two states' parabolas cross 1.5 eV up, which is the classical barrier to capture without light. Any error in HSE06's gap passes into these energies. Stiff modes rule the phonons' mean energy, so the Huang–Rhys factor is a lower bound. This isn't the light of a transition within Ti's own d or f shells, which wasn't calculated. This hybrid's light, as it's calculated here, wasn't checked against measurement.", "Where Ti has a partly filled d or f shell, its levels are less sure, since its starting structures and spins come from semilocal functionals, and a hybrid too can misplace such a shell. That near the valence-band top, and at so high a charge, (+3/+2) may not lie in the gap at all, given the error of the correction for the cell's size.", "HSE06 often makes so wide a gap too narrow, by a few tenths of an eV or, in the widest, by over 2 eV, so levels may lie further from one edge or both than is given, and one just inside the true gap may be missed."], "on DD-RSH-CAM": ["Our DFT code then relaxed the perfect cell and twelve of the defect's structures in DD-RSH-CAM, on the same lattice. The perfect cell's atoms hardly moved. The valence-band top and the gap of 3.34 eV are DD-RSH-CAM's by our DFT code for the crystal's own cell, whose atoms were relaxed likewise, but on a k-mesh and with its symmetry kept. That hardly changed the gap. DD-RSH-CAM's share of exact exchange falls from 100% at short range to 15% at long range, which is the inverse of the crystal's electronic permittivity, and is half way between at 0.3 Å.", "At each structure's end our DFT code searched for a lower electronic state, with the net spin free. The atoms were held in that search, so it can miss a state that is lower only once they have moved. At a charge of −1 the state that counts is that search's, with one unpaired electron, and lies 0.23 eV below the state with three unpaired electrons from which the search began, which is part of its gain on relaxing.", "With r²SCAN, VASP also relaxed the states that are stable or nearly so in a larger supercell, of 184 atoms whose images lie 13.0 Å apart, and corrected them likewise. That changed their energies by −0.09 eV at +4, −0.03 eV at +3, +0.02 eV at +2, 0.00 eV at +1, +0.04 eV at 0, +0.07 eV at −1 and +0.10 eV at −2. DD-RSH-CAM wasn't run in that cell, and its energies at those charges are given the same changes. Any other charge takes the change of the nearest one that was repeated.", "As the Fermi level rises through the gap, the defect's charge goes from +3 to +2, then +1, then 0, then −1. (+3/+2) lies 0.33 eV above the valence-band top and 3.01 eV below the conduction-band bottom. (+2/+1) lies 1.67 eV above the valence-band top and 1.67 eV below the conduction-band bottom. (+1/0) lies 2.70 eV above the valence-band top and 0.63 eV below the conduction-band bottom. (0/−1) lies 3.13 eV above the valence-band top and 0.20 eV below the conduction-band bottom.", "Counting from the valence-band top, the study from r²SCAN's energies, in HSE06's gap of 3.1 eV, has (+3/+2) at 0.27 eV; (+2/+1) at 1.64 eV; (+1/0) at 2.61 eV; (0/−1) at 3.05 eV. That puts (+3/+2) 2.87 eV, (+2/+1) 1.50 eV, (+1/0) 0.53 eV and (0/−1) 0.09 eV below HSE06's conduction-band bottom.", "At a charge of 0, with two unpaired electrons and 51% of the atoms' spin on one Ti, it has 5 Si at 2.17 to 2.58 Å and 4 C at 2.24 to 2.49 Å, where C had 4 Si at 1.89 Å (of which 1 Si is now 2.79 Å away), and lies 1.3 Å off the site. At a charge of +1, with one unpaired electron and 60% of the atoms' spin on one Ti, it has 4 C at 2.18 to 2.43 Å and 5 Si at 2.19 to 2.49 Å, where C had 4 Si at 1.89 Å (of which 1 Si is now 3.11 Å away), and lies 1.5 Å off the site. At a charge of −1, with one unpaired electron and 58% of the atoms' spin on one Ti, it has 5 Si at 2.18 to 2.63 Å and 4 C at 2.31 to 2.50 Å, where C had 4 Si at 1.89 Å (of which 1 Si is now 2.68 Å away), and lies 1.2 Å off the site. At a charge of +2, it has 4 C at 2.12 to 2.42 Å and 5 Si at 2.21 to 2.46 Å, where C had 4 Si at 1.89 Å (of which 1 Si is now 3.29 Å away), and lies 1.5 Å off the site. At a charge of +3, with one unpaired electron and 47% of the atoms' spin on one Ti, it has 4 C at 2.11 to 2.38 Å and 5 Si at 2.22 to 2.42 Å, where C had 4 Si at 1.89 Å (of which 1 Si is now 3.49 Å away), and lies 1.6 Å off the site.", "The defect's own relaxation in DD-RSH-CAM gained 0.02 eV at +4, 0.02 eV at +3, 0.01 eV at +2, 0.01 eV at +1, 0.01 eV at 0, 0.24 eV at −1, 0.01 eV at −2, 0.01 eV at −3 and 0.01 eV at −4.", "At a charge of +1 the defect can capture a hole from the valence-band top, which frees 1.67 eV. The atoms then move, by 0.9 amu^½ Å in mass-weighted distance, and give 0.32 eV to phonons, so the emission peaks at 1.35 eV. Of that relaxation, 0.10 eV is the correction for the cell's size, mostly for the ions' polarisation beyond it. The motion and its forces are only those within the cell. By the forces that set off that motion, the phonons' mean energy is 82 meV, and so the Huang–Rhys factor is 3.9. That makes the band 0.38 eV wide at half its height in the cold, and 0.40 eV at 300 K. The two states' parabolas cross 1.4 eV up, which is the classical barrier to capture without light. Any error in DD-RSH-CAM's gap passes into these energies. The two charges' structures weren't found in matching places and orientations, and copies that are alike in the crystal can differ in energy in this supercell at its one k-point. So the final state was relaxed again from its copy nearest the initial structure, and ended 0.06 eV higher. The forces lead towards that copy, so the relaxation and distance above are to it. Stiff modes rule the phonons' mean energy, so the Huang–Rhys factor is a lower bound. This isn't the light of a transition within Ti's own d or f shells, which wasn't calculated. This hybrid's light, as it's calculated here, wasn't checked against measurement.", "Where Ti has a partly filled d or f shell, its levels are less sure, since its starting structures and spins come from semilocal functionals, and a hybrid too can misplace such a shell."]}, "run_times": ["HSE06 single point, with a search for lower states, in our DFT code (96 atoms): 147 s on 8 vCPUs (AMD EPYC).", "HSE06 relaxation, with a search for lower states, in our DFT code, 2 runs (96 atoms): 65 to 414 s each on 8 vCPUs (AMD EPYC).", "HSE06 band edges of the host in our DFT code, 2 runs (8 atoms): 6 to 9 s each on 16 vCPUs (AMD EPYC).", "HSE06 relaxation of the host's own cell in our DFT code (8 atoms): 11 s on 8 vCPUs (AMD EPYC).", "HSE06 relaxation, with a search for lower states, in our DFT code, 12 runs (96 atoms): 12 to 33 s each on one H200.", "DD-RSH-CAM single point, with a search for lower states, in our DFT code (96 atoms): 237 s on 8 vCPUs (AMD EPYC).", "DD-RSH-CAM relaxation, with a search for lower states, in our DFT code, 2 runs (96 atoms): 75 to 463 s each on 8 vCPUs (AMD EPYC, Intel Xeon).", "DD-RSH-CAM band edges of the host in our DFT code, 2 runs (8 atoms): 7 to 9 s each on 16 vCPUs (AMD EPYC).", "DD-RSH-CAM relaxation of the host's own cell in our DFT code (8 atoms): 19 s on 8 vCPUs (AMD EPYC).", "DD-RSH-CAM relaxation, with a search for lower states, in our DFT code, 12 runs (96 atoms): 21 to 40 s each on one H200.", "HSE06 single point, with a search for lower states, in our DFT code (96 atoms): 12 s on one H200.", "DD-RSH-CAM single point, with a search for lower states, in our DFT code (96 atoms): 10 s on one H200.", "HSE06 single point of a reference in our DFT code, 2 runs (2 to 4 atoms): 16 to 27 s each on 8 vCPUs (AMD EPYC).", "r²SCAN single point, with a search for lower states, in our DFT code, 6 runs (96 atoms): 38 to 98 s each on 8 vCPUs (AMD EPYC).", "r²SCAN single point of a reference in our DFT code, 2 runs (2 to 4 atoms): 4 to 8 s each on 8 vCPUs (AMD EPYC).", "G₀W₀ of the host in our DFT code (8 atoms): 7 s on 16 vCPUs (AMD EPYC).", "G₀W₀ of a doped supercell in our DFT code (96 atoms): 41 s on 16 vCPUs (AMD EPYC)."]}